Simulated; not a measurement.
{"formula": "Ag2CdSnSe3S", "space_group": "Cm", "property": "shifts of the vibrations at Γ with pressure", "method": {"name": "harmonic modes at Γ, from force constants by displacements in r²SCAN+rVV10, in cells with 1% less and more volume, with the shape and atoms relaxed", "program": "The DFT code, with our own scripts for the modes and their slopes", "known_error": "In our tests on 14 insulators without moments, half of 62 measured slopes, all under 10 cm⁻¹ per GPa, were met within 0.4, and nine in ten within 1.1."}, "notes": ["A Grüneisen parameter is −d ln ν/d ln V, and a slope is that times the frequency over the bulk modulus, both at zero pressure and 0 K.", "Under 50 cm⁻¹ neither a Grüneisen parameter nor a slope counts as a value, since a small error in the forces can change them much.", "In our tests, two codes' Grüneisen parameters differed by up to 0.15 for lines above 170 cm⁻¹, and mostly by up to 0.4 for those from 90 to 150, and none under 90 was compared. For a line near 90 cm⁻¹ that pressure softens fast, they were −5.9 and −4.4.", "Polar modes are taken at their transverse frequencies.", "The cell's angles change too, so the axes' changes needn't add up to the volume's.", "Wavevectors q are in the reciprocal axes of the conventional cell.", "The values leave out spin–orbit coupling.", "The remaining notes are on the crystal's structure and ground state.", "r²SCAN+rVV10 puts Cu's and Ag's filled d levels too high, so such a compound's gap is typically 0.6 to 1.1 eV too narrow, and can close."], "caution": "Some of these results are doubtful; see the notes after them.", "structure": {"cell": {"a": 8.29, "b": 8.4, "c": 7.368, "beta": 123.9}, "sites": [["Ag", "4b", 0, 0.2329, 0], ["Cd", "2a", 0.4971, 0, 0.4806], ["Sn", "2a", 1.0028, 0, 0.4867], ["Se", "2a", 0.6324, 0, 0.2278], ["Se", "4b", 0.1202, 0.2434, 0.7351], ["S", "2a", 0.1245, 0, 0.253]], "relaxed_in": "r²SCAN+rVV10", "starting_structure": "a calculated one from the Open Quantum Materials Database"}, "values": {"highest_mode_slope_cm-1_per_GPa": 7.9, "highest_mode_gruneisen_parameter": 1.33, "least_gruneisen_parameter_of_modes_from_50_cm-1": -1.1, "modes": [{"frequency_cm-1": 23, "symmetry": "A′", "allowed_in": "Raman and infrared", "gruneisen_parameter": null, "slope_cm-1_per_GPa": null, "kinetic_energy_and_motion": "Ag 38%, Cd 29%, Se 20%"}, {"frequency_cm-1": 24, "symmetry": "A″", "allowed_in": "Raman and infrared", "gruneisen_parameter": null, "slope_cm-1_per_GPa": null, "kinetic_energy_and_motion": "Ag 53%, Se 23%, Cd 19%"}, {"frequency_cm-1": 34, "symmetry": "A″", "allowed_in": "Raman and infrared", "gruneisen_parameter": null, "slope_cm-1_per_GPa": null, "kinetic_energy_and_motion": "Ag 71%, Se 16%"}, {"frequency_cm-1": 53, "symmetry": "A″", "allowed_in": "Raman and infrared", "gruneisen_parameter": -0.8, "slope_cm-1_per_GPa": -0.8, "kinetic_energy_and_motion": "Ag 65%, Se 18%"}, {"frequency_cm-1": 56, "symmetry": "A′", "allowed_in": "Raman and infrared", "gruneisen_parameter": -0.4, "slope_cm-1_per_GPa": -0.4, "kinetic_energy_and_motion": "Ag 66%"}, {"frequency_cm-1": 58, "symmetry": "A′", "allowed_in": "Raman and infrared", "gruneisen_parameter": -1.1, "slope_cm-1_per_GPa": -1.2, "kinetic_energy_and_motion": "Cd 49%, Sn 28%, Se 18%"}, {"frequency_cm-1": 109, "symmetry": "A′", "allowed_in": "Raman and infrared", "gruneisen_parameter": 1.7, "slope_cm-1_per_GPa": 3.5, "kinetic_energy_and_motion": "Ag 58%, Se 18%"}, {"frequency_cm-1": 115, "symmetry": "A″", "allowed_in": "Raman and infrared", "gruneisen_parameter": 1.4, "slope_cm-1_per_GPa": 3.1, "kinetic_energy_and_motion": "Ag 33%, Cd 33%, Sn 17%"}, {"frequency_cm-1": 127, "symmetry": "A′", "allowed_in": "Raman and infrared", "gruneisen_parameter": 1.7, "slope_cm-1_per_GPa": 4.0, "kinetic_energy_and_motion": "Ag 42%, Cd 26%, Sn 15%"}, {"frequency_cm-1": 144, "symmetry": "A′", "allowed_in": "Raman and infrared", "gruneisen_parameter": 2.2, "slope_cm-1_per_GPa": 5.8, "kinetic_energy_and_motion": "Se 60%, Ag 28%"}, {"frequency_cm-1": 151, "symmetry": "A″", "allowed_in": "Raman and infrared", "gruneisen_parameter": 2.0, "slope_cm-1_per_GPa": 5.7, "kinetic_energy_and_motion": "Se 83%"}, {"frequency_cm-1": 161, "symmetry": "A″", "allowed_in": "Raman and infrared", "gruneisen_parameter": 1.9, "slope_cm-1_per_GPa": 5.6, "kinetic_energy_and_motion": "Se 74%"}, {"frequency_cm-1": 166, "symmetry": "A′", "allowed_in": "Raman and infrared", "gruneisen_parameter": 1.5, "slope_cm-1_per_GPa": 4.7, "kinetic_energy_and_motion": "Se 86%"}, {"frequency_cm-1": 171, "symmetry": "A″", "allowed_in": "Raman and infrared", "gruneisen_parameter": 1.89, "slope_cm-1_per_GPa": 6.0, "kinetic_energy_and_motion": "Se 73%, Cd 20%"}, {"frequency_cm-1": 179, "symmetry": "A′", "allowed_in": "Raman and infrared", "gruneisen_parameter": 1.75, "slope_cm-1_per_GPa": 5.8, "kinetic_energy_and_motion": "Se 68%, Cd 28%"}, {"frequency_cm-1": 200, "symmetry": "A′", "allowed_in": "Raman and infrared", "gruneisen_parameter": 1.19, "slope_cm-1_per_GPa": 4.4, "kinetic_energy_and_motion": "Se 85%"}, {"frequency_cm-1": 223, "symmetry": "A″", "allowed_in": "Raman and infrared", "gruneisen_parameter": 1.28, "slope_cm-1_per_GPa": 5.3, "kinetic_energy_and_motion": "Se 55%, Sn 42%"}, {"frequency_cm-1": 228, "symmetry": "A′", "allowed_in": "Raman and infrared", "gruneisen_parameter": 1.04, "slope_cm-1_per_GPa": 4.4, "kinetic_energy_and_motion": "Se 54%, Sn 45%"}, {"frequency_cm-1": 242, "symmetry": "A″", "allowed_in": "Raman and infrared", "gruneisen_parameter": 1.85, "slope_cm-1_per_GPa": 8.3, "kinetic_energy_and_motion": "S 80%; stretches Ag–S"}, {"frequency_cm-1": 257, "symmetry": "A′", "allowed_in": "Raman and infrared", "gruneisen_parameter": 1.94, "slope_cm-1_per_GPa": 9.3, "kinetic_energy_and_motion": "S 89%"}, {"frequency_cm-1": 321, "symmetry": "A′", "allowed_in": "Raman and infrared", "gruneisen_parameter": 1.33, "slope_cm-1_per_GPa": 7.9, "kinetic_energy_and_motion": "S 83%, Sn 16%; stretches Sn–S"}], "bulk_modulus_GPa": 54, "percent_change_of_axes_for_1_percent_of_volume": {"a": 0.37, "b": 0.34, "c": 0.34}}, "ground_state": {"method": "r²SCAN+rVV10", "program": "dft", "energy_above_hull_meV_per_atom": 18, "magnetic_order": "none"}, "notes_on_the_results": {"notes": ["Its harmonic spectrum, by frozen waves, leaves it unsettled whether any mode is imaginary. The lowest came out at 6i cm⁻¹ at q = (0, 0, 1/2)."]}, "run_times": {"this_property": ["r²SCAN+rVV10 relaxation in a fixed cell, 7 runs (8 atoms, 180 k-points): from 14 s (1 step) to 56 s (6 steps) on 16 vCPUs (Intel Xeon), summing to 3.6 min.", "r²SCAN+rVV10 finite-difference Γ-point phonons with their ground state, 4 runs (8 atoms): from 4.4 min (180 k-points) to 16 min (800 k-points) on 16 vCPUs, summing to 45 min.", "Together these used 13 vCPU-hours."]}}